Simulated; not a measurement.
{"material": "Au₃In on In₂AsP(001)", "family": "metallic compounds on III–V and II–VI semiconductors", "design": {"semiconductor": "In2AsP", "face": "(001)", "contact": "Au3In"}, "name": "Au₃In on In₂AsP(001)", "semiconductor": "In2AsP", "semiconductor_face": "(001)", "contact": "Au3In", "contact_structure": "relaxed from COD 1510500", "contact_space_group": "Pmmn", "spin": "none, so any magnetic order is left out", "terminating_element": null, "segregated_element": null, "method": "Periodic cells of alternating semiconductor and contact, each with two interfaces and its own orientation of the contact, which takes the strain. The learned potential PET-MAD chose each cell's endings and arrangement. Our DFT code then relaxed all but the semiconductor's middle in r²SCAN (PAW, 480 eV). A barrier joins r²SCAN's Fermi level to the bulk's HSE06 band edges through the electrostatic potential in that middle, with spin–orbit coupling in the valence edge. It and the interface energy are means of the cell's two interfaces. The interface energy is against the bulk semiconductor and the strained contact, whose strain energy is the learned potential's, at the chemical potentials given, which are in the middle of any range that is left free, and against the pure element for any added atoms. That with no reservoir has each cell at the potentials that favour it least, of those that the two crystals allow with the difference between the two mixed elements held as given. A relaxation has settled once its forces are under 0.12 eV/Å and the next step promises under 0.03 eV, or once they are under 0.35 eV/Å and two steps have gained under 0.03 eV.", "check_against_measurements": {"summary": "This method failed its comparison with measurements on such contacts. Against 47 published barriers of cleanly laid contacts on III–V crystals, nearly all pure metals and two on an antimony-covered face, it was 0.30 eV off (root mean square), and 0.19 eV too low on average. The difference between two contacts on one crystal was 0.22 eV off, which is worse than the 0.17 eV of predicting none, though the difference between two semiconductors under one metal did beat that. These compounds, the ordered alloys and interface energies are unchecked. So these values are this method's, and aren't known to be a real contact's.", "properties": {}}, "notes": ["with one cell, the barrier is that of the arrangement found, and another search could give a different one", "arsenic's chemical potential is against its layers as r²SCAN relaxed them, which lie much further apart than in grey arsenic", "every interface is clean and at 0 K; the search lets the outer 3 to 4 Å of each crystal mix, which for a reactive metal can take up most or all of the contact, as that may be only 11 Å thick", "the search is short and can miss the lowest arrangement, and the barriers have no image lowering or band bending", "the k-mesh is shifted to leave out the zone's centre, so states at a band's very edge aren't sampled; a negative barrier means that the Fermi level lies in the band, and its size is rough", "VASP supplied the band edges' small steps from the k-mesh to the true extrema, and the spin–orbit shift", "the two mixed elements' chemical potentials differ as the energies of formation of InAs and InP do, or as nearly as the contact allows", "In₂AsP is an ordered crystal, which stands for the alloy with equal parts"], "caution": "Some of these results are doubtful; see the notes after them.", "electron_barrier_eV": 0.01, "hole_barrier_eV": 0.74, "hse06_band_gap_eV": 0.75, "interface_energy_J_per_m2": 0.38, "interface_energy_with_no_reservoir_J_per_m2": 0.53, "values_are": "means over the cells", "cells_without_a_result": 0, "barrier_standard_error_eV": 0.14, "barrier_standard_error_is": "from the 0.14 eV by which such a contact's cells usually scatter", "chemical_potentials_against_the_elements_eV": {"In": -0.29, "As": -0.48, "P": -0.46, "Au": -0.1}, "cells": [{"contact_face": "(001)", "contact_strains_percent": [-0.4, -4.7], "area_angstrom2": 108.3, "formula": "As30Au69In84P24", "electron_barrier_eV": 0.01, "hole_barrier_eV": 0.74, "interface_energy_J_per_m2": 0.38, "k_mesh": [4, 2, 1], "largest_force_eV_per_angstrom": 0.046, "relaxation_settled": true, "thickest_mixed_layer_angstrom": 0.0, "contact_atoms": 93, "contact_atoms_over_3.6_angstrom_from_the_semiconductors": 65, "structure_from_the_learned_potential": {"lattice_angstrom": [[4.247, 4.248, 0.0], [-12.742, 12.744, 0.0], [-6.967, 2.862, 45.668]], "species": ["In", "Au", "Au", "Au", "In", "Au", "In", "In", "In", "Au", "In", "In", "In", "Au", "Au", "Au", "Au", "Au", "Au", "Au", "Au", "Au", "In", "In", "In", "In", "In", "In", "As", "As", "As", "As", "As", "As", "In", "In", "In", "In", "In", "In", "P", "P", "P", "P", "P", "P", "In", "In", "In", "In", "In", "In", "As", "As", "As", "As", "As", "As", "In", "In", "In", "In", "In", "In", "P", "P", "P", "P", "P", "P", "In", "In", "In", "In", "In", "In", "As", "As", "As", "As", "As", "As", "In", "In", "In", "In", "In", "In", "P", "P", "P", "P", "P", "P", "In", "In", "In", "In", "In", "In", "As", "As", "As", "As", "As", "As", "In", "In", "In", "In", "In", "In", "P", "P", "P", "P", "P", "P", "In", "In", "In", "In", "In", "In", "As", "As", "As", "As", "As", "As", "In", "In", "In", "In", "In", "In", "Au", "Au", "Au", "Au", "Au", "Au", "Au", "Au", "Au", "Au", "Au", "In", "In", "In", "In", "Au", "In", "In", "Au", "In", "Au", "Au", "In", "Au", "Au", "Au", "Au", "Au", "Au", "Au", "Au", "Au", "Au", "Au", "Au", "Au", "Au", "Au", "Au", "Au", "Au", "Au", "Au", "In", "In", "In", "In", "In", "In", "In", "In", "Au", "Au", "Au", "Au", "Au", "Au", "Au", "Au", "Au", "Au", "Au", "Au", "Au", "Au", "Au", "Au", "Au", "Au", "Au", "Au"], "cartesian_positions_angstrom": [[-8.997, 9.026, -16.708], [-10.054, 14.378, -16.772], [-6.887, 11.043, -16.741], [-3.7, 7.983, -16.613], [-7.943, 16.375, -16.674], [-0.5, 4.684, -16.594], [-2.439, 2.567, -16.388], [-1.804, 10.142, -16.325], [-8.543, 12.665, -15.234], [-4.22, 4.243, -14.995], [-2.102, 6.357, -14.816], [-5.449, 9.295, -14.804], [1.396, 3.512, -14.786], [-5.701, 12.289, -14.314], [-11.36, 13.417, -14.342], [0.481, 6.026, -13.87], [-4.688, 6.711, -13.862], [-8.956, 15.057, -13.87], [-7.812, 10.329, -13.867], [-0.998, 2.123, -13.728], [-10.483, 10.795, -13.806], [-3.231, 10.681, -13.696], [0.006, 8.498, -12.268], [-8.512, 12.748, -12.188], [-0.111, 4.184, -12.029], [-4.132, 8.566, -12.022], [4.18, 4.301, -12.043], [-8.427, 8.44, -12.011], [-6.388, 12.743, -10.551], [-2.006, 8.504, -10.529], [-2.231, 4.25, -10.528], [-10.619, 12.751, -10.54], [2.059, 4.204, -10.496], [-6.298, 8.55, -10.48], [-6.38, 10.661, -8.928], [-10.62, 10.624, -8.96], [-2.124, 6.378, -8.951], [-2.11, 10.639, -8.952], [2.132, 2.098, -8.931], [2.111, 6.361, -8.956], [-4.247, 10.62, -7.501], [-8.495, 10.62, -7.501], [0.0, 6.372, -7.501], [-4.247, 6.372, -7.501], [-8.495, 14.868, -7.501], [0.0, 2.124, -7.501], [-4.247, 12.744, -6.048], [-8.495, 12.744, -6.048], [0.0, 8.496, -6.048], [-4.247, 8.496, -6.048], [0.0, 0.0, -6.048], [0.0, 4.248, -6.048], [-6.371, 12.744, -4.501], [-10.618, 12.744, -4.501], [-2.124, 8.496, -4.501], [-6.371, 8.496, -4.501], [2.124, 4.248, -4.501], [-2.124, 4.248, -4.501], [-6.371, 10.62, -2.952], [-10.618, 10.62, -2.952], [-2.124, 6.372, -2.952], [-2.124, 10.62, -2.952], [2.124, 2.124, -2.952], [2.124, 6.372, -2.952], [-4.247, 10.62, -1.5], [-8.495, 10.62, -1.5], [0.0, 6.372, -1.5], [-4.247, 6.372, -1.5], [-8.495, 14.868, -1.5], [0.0, 2.124, -1.5], [-4.247, 12.744, -0.047], [-8.495, 12.744, -0.047], [0.0, 8.496, -0.047], [-4.247, 8.496, -0.047], [0.0, 0.0, -0.047], [0.0, 4.248, -0.047], [-6.371, 12.744, 1.5], [-10.618, 12.744, 1.5], [-2.124, 8.496, 1.5], [-6.371, 8.496, 1.5], [2.124, 4.248, 1.5], [-2.124, 4.248, 1.5], [-6.371, 10.62, 3.048], [-10.618, 10.62, 3.048], [-2.124, 6.372, 3.048], [-2.124, 10.62, 3.048], [2.124, 2.124, 3.048], [2.124, 6.372, 3.048], [-4.247, 10.62, 4.501], [-8.495, 10.62, 4.501], [0.0, 6.372, 4.501], [-4.247, 6.372, 4.501], [-8.495, 14.868, 4.501], [0.0, 2.124, 4.501], [-4.247, 12.744, 5.954], [-8.495, 12.744, 5.954], [0.0, 8.496, 5.954], [-4.247, 8.496, 5.954], [0.0, 0.0, 5.954], [0.0, 4.248, 5.954], [-6.371, 12.744, 7.501], [-10.618, 12.744, 7.501], [-2.124, 8.496, 7.501], [-6.371, 8.496, 7.501], [2.124, 4.248, 7.501], [-2.124, 4.248, 7.501], [-6.384, 10.618, 9.048], [-10.621, 10.62, 9.05], [-2.129, 6.374, 9.04], [-2.132, 10.622, 9.047], [2.12, 2.123, 9.044], [2.134, 6.37, 9.039], [0.005, 6.375, 10.478], [-8.501, 14.858, 10.503], [-4.251, 6.367, 10.508], [0.002, 2.109, 10.509], [-4.259, 10.634, 10.517], [-8.499, 10.608, 10.524], [-0.002, 4.258, 11.915], [-4.237, 8.506, 11.936], [-4.221, 4.231, 11.941], [-8.503, 12.744, 11.956], [-8.506, 16.971, 11.96], [-4.295, 12.745, 11.992], [-2.105, 8.394, 13.509], [-6.364, 8.465, 13.508], [2.09, 4.195, 13.508], [-2.094, 4.228, 13.51], [-10.624, 12.611, 13.523], [-6.419, 12.767, 13.594], [-6.132, 6.272, 14.998], [-10.605, 14.752, 15.026], [-2.03, 2.086, 15.059], [-6.636, 10.568, 15.079], [-2.026, 6.302, 15.184], [-6.499, 14.846, 15.318], [-4.085, 4.68, 16.668], [-4.296, 7.402, 16.72], [0.036, 1.442, 16.79], [-8.816, 15.599, 16.844], [0.22, 6.203, 16.914], [-5.565, 12.279, 16.998], [-7.1, 8.007, 17.033], [-8.512, 10.528, 17.055], [-1.488, 3.774, 17.306], [-2.511, 9.443, 17.483], [-10.58, 12.466, 17.463], [1.418, 3.799, 17.787], [-5.23, 9.761, 18.075], [-8.0, 13.191, 17.932], [-2.111, 6.684, 18.326], [-10.155, 14.523, 19.518], [-9.068, 9.207, 19.621], [-2.702, 2.804, 19.652], [-0.493, 4.948, 19.797], [-12.28, 12.382, 19.678], [-6.976, 11.26, 19.768], [-3.782, 8.156, 19.998], [-5.813, 6.067, 19.918], [2.13, 4.394, 20.638], [-1.018, 7.655, 20.844], [-4.301, 10.858, 20.716], [-7.453, 13.999, 20.604], [-0.03, 2.269, 20.614], [-3.189, 5.441, 20.757], [-6.473, 8.658, 20.757], [-9.601, 11.871, 20.657], [0.52, 5.93, 22.53], [-2.731, 9.239, 22.613], [-5.934, 12.399, 22.495], [-9.074, 15.505, 22.44], [-1.568, 3.86, 22.492], [-4.808, 7.136, 22.651], [-8.013, 10.316, 22.528], [-11.144, 13.452, 22.424], [-1.05, 1.184, 23.36], [-4.255, 4.419, 23.422], [-7.524, 7.666, 23.447], [-10.672, 10.79, 23.362], [1.064, 3.301, 23.517], [-2.143, 6.542, 23.537], [-5.396, 9.8, 23.604], [-8.534, 12.912, 23.575], [-2.672, 2.803, 25.165], [-5.923, 6.065, 25.249], [-9.09, 9.226, 25.292], [-12.206, 12.335, 25.194], [-0.564, 4.938, 25.311], [-3.788, 8.169, 25.36], [-6.952, 11.338, 25.46], [-10.093, 14.471, 25.364], [2.149, 4.409, 26.169], [-1.088, 7.636, 26.18], [-4.288, 10.848, 26.334], [-7.455, 13.978, 26.351], [-0.037, 2.251, 26.18], [-3.278, 5.477, 26.183], [-6.442, 8.689, 26.35], [-9.598, 11.82, 26.338], [0.444, 5.982, 27.938], [-2.676, 9.168, 28.013], [-5.914, 12.392, 28.158], [-9.089, 15.508, 28.102], [-1.605, 3.885, 27.94], [-4.804, 7.146, 28.098], [-7.976, 10.268, 28.167], [-11.224, 13.466, 28.029]]}, "structure_relaxed_in_r2scan": {"lattice_angstrom": [[4.247, 4.248, 0.0], [-12.742, 12.744, 0.0], [-6.981, 2.874, 45.835]], "species": ["In", "Au", "Au", "Au", "In", "Au", "In", "In", "In", "Au", "In", "In", "In", "Au", "Au", "Au", "Au", "Au", "Au", "Au", "Au", "Au", "In", "In", "In", "In", "In", "In", "As", "As", "As", "As", "As", "As", "In", "In", "In", "In", "In", "In", "P", "P", "P", "P", "P", "P", "In", "In", "In", "In", "In", "In", "As", "As", "As", "As", "As", "As", "In", "In", "In", "In", "In", "In", "P", "P", "P", "P", "P", "P", "In", "In", "In", "In", "In", "In", "As", "As", "As", "As", "As", "As", "In", "In", "In", "In", "In", "In", "P", "P", "P", "P", "P", "P", "In", "In", "In", "In", "In", "In", "As", "As", "As", "As", "As", "As", "In", "In", "In", "In", "In", "In", "P", "P", "P", "P", "P", "P", "In", "In", "In", "In", "In", "In", "As", "As", "As", "As", "As", "As", "In", "In", "In", "In", "In", "In", "Au", "Au", "Au", "Au", "Au", "Au", "Au", "Au", "Au", "Au", "Au", "In", "In", "In", "In", "Au", "In", "In", "Au", "In", "Au", "Au", "In", "Au", "Au", "Au", "Au", "Au", "Au", "Au", "Au", "Au", "Au", "Au", "Au", "Au", "Au", "Au", "Au", "Au", "Au", "Au", "Au", "In", "In", "In", "In", "In", "In", "In", "In", "Au", "Au", "Au", "Au", "Au", "Au", "Au", "Au", "Au", "Au", "Au", "Au", "Au", "Au", "Au", "Au", "Au", "Au", "Au", "Au"], "cartesian_positions_angstrom": [[-9.016, 9.022, -16.85], [-10.042, 14.457, -16.75], [-6.868, 11.049, -16.707], [-3.711, 7.958, -16.676], [-7.899, 16.41, -16.908], [-0.459, 4.705, -16.7], [-2.375, 2.544, -16.345], [-1.809, 10.131, -16.299], [-8.578, 12.669, -15.274], [-4.179, 4.235, -15.012], [-2.095, 6.359, -14.819], [-5.49, 9.23, -14.8], [1.355, 3.518, -14.805], [-5.632, 12.275, -14.368], [-11.42, 13.334, -14.461], [0.503, 6.059, -13.8], [-4.72, 6.65, -13.806], [-9.034, 15.019, -13.872], [-7.815, 10.4, -13.867], [-0.977, 2.13, -13.736], [-10.523, 10.756, -13.85], [-3.257, 10.647, -13.728], [0.007, 8.482, -12.257], [-8.493, 12.77, -12.179], [-0.107, 4.173, -12.012], [-4.136, 8.544, -12.024], [4.195, 4.246, -12.085], [-8.425, 8.486, -12.044], [-6.372, 12.748, -10.543], [-2.011, 8.506, -10.516], [-2.233, 4.248, -10.507], [-10.619, 12.746, -10.55], [2.08, 4.215, -10.489], [-6.308, 8.539, -10.474], [-6.382, 10.657, -8.938], [-10.619, 10.627, -8.969], [-2.124, 6.378, -8.955], [-2.111, 10.641, -8.957], [2.135, 2.096, -8.945], [2.111, 6.354, -8.959], [-4.247, 10.62, -7.501], [-8.495, 10.62, -7.501], [0.0, 6.372, -7.501], [-4.247, 6.372, -7.501], [-8.495, 14.868, -7.501], [0.0, 2.124, -7.501], [-4.247, 12.744, -6.048], [-8.495, 12.744, -6.048], [0.0, 8.496, -6.048], [-4.247, 8.496, -6.048], [0.0, 0.0, -6.048], [0.0, 4.248, -6.048], [-6.371, 12.744, -4.501], [-10.618, 12.744, -4.501], [-2.124, 8.496, -4.501], [-6.371, 8.496, -4.501], [2.124, 4.248, -4.501], [-2.124, 4.248, -4.501], [-6.371, 10.62, -2.952], [-10.618, 10.62, -2.952], [-2.124, 6.372, -2.952], [-2.124, 10.62, -2.952], [2.124, 2.124, -2.952], [2.124, 6.372, -2.952], [-4.247, 10.62, -1.5], [-8.495, 10.62, -1.5], [0.0, 6.372, -1.5], [-4.247, 6.372, -1.5], [-8.495, 14.868, -1.5], [0.0, 2.124, -1.5], [-4.247, 12.744, -0.047], [-8.495, 12.744, -0.047], [0.0, 8.496, -0.047], [-4.247, 8.496, -0.047], [0.0, 0.0, -0.047], [0.0, 4.248, -0.047], [-6.371, 12.744, 1.5], [-10.618, 12.744, 1.5], [-2.124, 8.496, 1.5], [-6.371, 8.496, 1.5], [2.124, 4.248, 1.5], [-2.124, 4.248, 1.5], [-6.371, 10.62, 3.048], [-10.618, 10.62, 3.048], [-2.124, 6.372, 3.048], [-2.124, 10.62, 3.048], [2.124, 2.124, 3.048], [2.124, 6.372, 3.048], [-4.247, 10.62, 4.501], [-8.495, 10.62, 4.501], [0.0, 6.372, 4.501], [-4.247, 6.372, 4.501], [-8.495, 14.868, 4.501], [0.0, 2.124, 4.501], [-4.247, 12.744, 5.954], [-8.495, 12.744, 5.954], [0.0, 8.496, 5.954], [-4.247, 8.496, 5.954], [0.0, 0.0, 5.954], [0.0, 4.248, 5.954], [-6.371, 12.744, 7.501], [-10.618, 12.744, 7.501], [-2.124, 8.496, 7.501], [-6.371, 8.496, 7.501], [2.124, 4.248, 7.501], [-2.124, 4.248, 7.501], [-6.369, 10.617, 9.047], [-10.611, 10.619, 9.044], [-2.138, 6.371, 9.038], [-2.116, 10.623, 9.048], [2.118, 2.122, 9.038], [2.13, 6.37, 9.036], [-0.004, 6.379, 10.457], [-8.498, 14.86, 10.472], [-4.246, 6.364, 10.511], [-0.001, 2.111, 10.485], [-4.241, 10.633, 10.502], [-8.487, 10.608, 10.5], [-0.008, 4.26, 11.893], [-4.213, 8.509, 11.935], [-4.241, 4.218, 11.944], [-8.484, 12.747, 11.925], [-8.505, 16.973, 11.931], [-4.263, 12.745, 11.977], [-2.104, 8.375, 13.536], [-6.338, 8.491, 13.487], [2.095, 4.201, 13.45], [-2.103, 4.209, 13.473], [-10.619, 12.632, 13.462], [-6.398, 12.778, 13.544], [-6.062, 6.297, 14.969], [-10.638, 14.76, 14.973], [-2.084, 2.066, 15.038], [-6.629, 10.611, 15.077], [-2.028, 6.234, 15.203], [-6.562, 14.87, 15.228], [-4.073, 4.657, 16.698], [-4.299, 7.382, 16.766], [0.031, 1.378, 16.743], [-8.8, 15.556, 16.738], [0.215, 6.138, 16.908], [-5.594, 12.213, 17.145], [-7.13, 7.996, 16.974], [-8.591, 10.461, 16.932], [-1.511, 3.685, 17.32], [-2.534, 9.497, 17.465], [-10.614, 12.357, 17.513], [1.408, 3.724, 17.741], [-5.261, 9.689, 18.138], [-8.056, 13.144, 17.898], [-2.042, 6.824, 18.324], [-10.13, 14.573, 19.501], [-9.05, 9.241, 19.614], [-2.7, 2.838, 19.717], [-0.505, 4.988, 19.71], [-12.303, 12.43, 19.693], [-6.938, 11.308, 19.848], [-3.748, 8.15, 20.028], [-5.822, 6.033, 20.001], [2.114, 4.429, 20.602], [-0.991, 7.653, 20.933], [-4.277, 10.868, 20.756], [-7.48, 14.013, 20.575], [-0.029, 2.311, 20.587], [-3.178, 5.454, 20.777], [-6.447, 8.67, 20.687], [-9.625, 11.874, 20.561], [0.533, 5.901, 22.573], [-2.742, 9.225, 22.732], [-5.965, 12.395, 22.555], [-9.09, 15.498, 22.467], [-1.554, 3.852, 22.505], [-4.799, 7.168, 22.672], [-8.0, 10.359, 22.477], [-11.128, 13.482, 22.389], [-1.023, 1.175, 23.353], [-4.235, 4.448, 23.501], [-7.532, 7.688, 23.36], [-10.664, 10.826, 23.246], [1.082, 3.285, 23.586], [-2.128, 6.534, 23.575], [-5.442, 9.823, 23.692], [-8.545, 12.916, 23.681], [-2.637, 2.813, 25.216], [-5.925, 6.122, 25.305], [-9.108, 9.261, 25.244], [-12.178, 12.311, 25.196], [-0.534, 4.949, 25.37], [-3.806, 8.218, 25.447], [-6.965, 11.371, 25.644], [-10.072, 14.451, 25.543], [2.191, 4.425, 26.255], [-1.095, 7.67, 26.219], [-4.289, 10.896, 26.396], [-7.426, 14.004, 26.475], [-0.026, 2.226, 26.246], [-3.289, 5.484, 26.248], [-6.497, 8.721, 26.401], [-9.622, 11.793, 26.464], [0.482, 6.015, 27.995], [-2.675, 9.216, 28.085], [-5.894, 12.372, 28.304], [-9.093, 15.536, 28.254], [-1.619, 3.893, 28.013], [-4.799, 7.192, 28.148], [-7.985, 10.298, 28.336], [-11.214, 13.469, 28.177]]}}], "notes_on_the_results": {"notes": ["at electron barriers under 0.10 eV the Fermi level is inside r²SCAN's own conduction band, whose electrons may hold the barrier up", "the search could add or remove atoms at the chemical potentials given, as if from a reservoir, and the interface energy includes what that gained; had the two crystals been their only source, with pure elements left over or the alloy's proportions shifted, the same cells would give 0.53 J/m², or less if those elements reacted in turn", "along (001) this ordered alloy is a stack of pure planes, and the search tried only three of each face's four endings, so which parent compound's layer meets the contact, and a surplus of up to a plane, may come from that limit or from only a slight preference"]}, "run_times": ["structure search with the learned potential PET-MAD (207 atoms): 1,220 s on 16 vCPUs (AMD EPYC).", "r²SCAN relaxation in our DFT code (207 atoms): 397 s on 60 vCPUs (Intel Xeon).", "r²SCAN single point in our DFT code (207 atoms): 535 s on 60 vCPUs (AMD EPYC)."]}